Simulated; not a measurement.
{"formula": "K2PbMnI6", "space_group": "R-3", "property": "magnetic ground state among collinear orders", "method": {"name": "r²SCAN+U+rVV10 (U = 1.7 eV on Mn)", "program": "dft", "known_error": "On oxides and halides with a U in our tests, it told rightly whether a magnet has a net moment or is an antiferromagnet in 158 of 184, missed measured ordered moments by 0.3 μB on average, and gave an order to 10 of 11 that really have none. Its competing phases and elements may have used any of our builds. Put on one zero, their energies agreed within 0.13 meV per atom in nine of ten, but about one magnetic run in fifty ended in another state."}, "notes": ["The moments are spins alone, and a site's is that within a sphere whose radius is about 0.4 of its atom's shortest bond.", "The values with spin–orbit coupling rest on a further run, with no atom moved and the spins started along c. All the others leave it out.", "In our tests on five chlorides and bromides, the gap in r²SCAN with a U was up to 1.5 eV too narrow.", "With spin–orbit coupling a gap in r²SCAN+U+rVV10 is usually too narrow, so it needn't be nearer the real one than the gap without."], "caution": "Some of these results are doubtful; see the notes after them.", "values": {"magnetic_order": "antiferromagnetic", "kind_of_order_is_decided_in_this_method": true, "net_moment_μB_per_formula_unit": 0.0, "site_moments_μB": {"Mn": [4.62, -4.62]}, "with_spin_orbit": {"sizes_of_spin_moments_μB": {"Mn": 4.62}}, "without_it_on_the_same_k_points": {"sizes_of_spin_moments_μB": {"Mn": 4.62}}, "list_of_orders": [{"order": "the ground state's order (spins opposed in 1/3 of the Mn–Mn pairs at 8.30 Å)", "energy_meV_per_magnetic_atom": -6.0}, {"order": "spins opposed in all of the Mn–Mn pairs at 8.30 Å", "energy_meV_per_magnetic_atom": -6.0}, {"order": "spins opposed in 2/3 of the Mn–Mn pairs at 8.30 Å", "energy_meV_per_magnetic_atom": -0.5}, {"order": "parallel spins", "energy_meV_per_magnetic_atom": 0}]}, "structure": {"cell": {"a": 8.39, "c": 20.203}, "sites": [["K", "6c", 0, 0, 0.2833], ["Pb", "3a", 0, 0, 0], ["Mn", "3b", 0, 0, 0.5], ["I", "18f", 0.0207, 0.4127, 0.2476]], "relaxed_in": "r²SCAN+U+rVV10 (U = 1.7 eV on Mn)", "starting_structure": "a calculated one from the Alexandria database"}, "ground_state": {"method": "r²SCAN+U+rVV10", "program": "dft", "energy_above_hull_meV_per_atom": 49}, "notes_on_the_results": {"notes": ["By their coarse meshes of k-points, the list's energies can be several meV off.", "Spins are opposed in 1/3 of the Mn–Mn pairs at 8.30 Å and in 2/3 at 8.39 Å. The spins form alternating (101) layers, 6.8 Å apart. With its spins parallel, the net moment is 5.00 μB per formula unit, which counts the spin outside the spheres too.", "This is the lowest state found from four collinear starts. The list's distances and energies, per Mn, are from rougher runs with fewer k-points, on the structure relaxed from parallel spins. With the full k-points, and relaxed only where that promised a gain, this state lies 2.3 meV per Mn below parallel spins. Relaxing this order promised next to no gain, so its structure is the one to which the parallel start relaxed.", "The ground state's band edges weren't searched for again with spin–orbit coupling, so its gap with that may be too wide."]}}